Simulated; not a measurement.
{"formula": "NdGaO3", "space_group": "Pnma", "property": "band gap under pressure", "method": {"name": "r²SCAN, from cells of slightly less and more volume with the shape and atoms relaxed, at 0 K", "program": "our DFT code", "known_error": "In our tests of r²SCAN on nine mostly stiff crystals without moments, the gap's dE/d ln V was on average 1.0 eV from the measured one and its dE/dP 7 meV per GPa, though a soft crystal's error per GPa can be many times that; none of those tests used our PAW files with 4f in the core."}, "notes": ["With 4f held in the core, the band edges are those of the other electrons, and the real crystal may have a 4f level between them.", "The remaining notes are on the crystal's structure and ground state.", "Nd is calculated as trivalent, with its 4f electrons held in the core, so their moment and levels are left out. Its PAW file is pslibrary's, regenerated with an added f projector that was set by agreement with VASP.", "The gap in r²SCAN is usually too narrow, but the 4f levels that are left out, above all Pr's and Tb's, can really lie inside a wide gap, and make the real one narrower still."], "caution": "The crystal's structure or ground state is in some doubt; see the notes after the results.", "values": {"gap_slope_with_pressure_meV_per_GPa": 66.2, "gap_slope_with_log_volume_eV": -12.3, "least_direct_gap_slope_with_log_volume_eV": -10.9, "hydrostatic_bulk_modulus_GPa": 185}, "measured": ["The measured bulk modulus is 177 GPa, from the unit cell's compression (quoted by Ardit, Journal of Physics and Chemistry of Solids, 2015).", "A bulk modulus that is fitted to volumes under pressure depends on how fast the fit lets it rise with pressure, and can be off by several per cent. At room temperature it also tends to lie below its value at 0 K.", "Measured: bulk modulus 177 GPa (GdFeO3-type perovskite, isothermal, from high-pressure compression)."], "structure": {"cell": {"a": 5.516, "b": 7.721, "c": 5.433}, "sites": [["Nd", "4c", 0.0445, 0.25, 0.4893], ["Ga", "4a", 0, 0, 0], ["O", "4c", 0.4823, 0.25, 0.5802], ["O", "8d", 0.2117, 0.543, 0.7126]], "relaxed_in": "r²SCAN", "starting_structure": "a measured one from the Crystallography Open Database"}, "ground_state": {"method": "r²SCAN", "program": "our DFT code", "energy_above_hull_meV_per_atom": 0, "band_gap_eV": 4.57, "magnetic_order_without_4f_moments": "none"}, "notes_on_the_results": {"notes": ["With 2% less and more volume (steps of 0.02 in ln V), and the shape and atoms relaxed, the pressure changes by +3.86 and −3.54 GPa, which is a bulk modulus of 185 GPa. Each 1% of volume changes a by 0.46%, b by 0.31% and c by 0.23%.", "The r²SCAN gap changes by +249 meV when squeezed and by −241 meV when stretched, so dE/d ln V is −12.25 eV and dE/dP is 66.2 meV per GPa.", "The least direct gap changes by +210 meV when squeezed and by −228 meV when stretched, so its dE/d ln V is −10.94 eV and its dE/dP is 59.1 meV per GPa.", "The remaining notes are on the crystal's structure and ground state.", "Learned potentials relaxed some other structures of this formula and put them higher, and DFT didn't calculate them, so one may still be lower."]}, "run_times": {"this_property": ["Our DFT code, r²SCAN relaxation in a fixed cell, 6 runs (20 atoms, 180 k-points): from 15 s (2 steps) to 20 s (4 steps) on 16 vCPUs (AMD EPYC), summing to 1.8 min.", "Our DFT code, r²SCAN single point with band energies, 2 runs (20 atoms, 36 k-points, bands at 55 k-points): 9 to 10 s each on 16 vCPUs (AMD EPYC).", "Our DFT code, r²SCAN single point with band energies (20 atoms, 36 k-points, bands at 41 k-points): 13 s on 4 vCPUs (AMD EPYC).", "Together these used 35 vCPU-minutes."]}}